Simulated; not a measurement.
{"formula": "Ni7Al12", "space_group": "P-1", "property": "relaxed structure and formation energy", "method": {"name": "r²SCAN", "program": "dft", "known_error": "On alloys and other crystals with few anions or none in our tests, it missed measured formation enthalpies by 0.05 eV per atom and volumes by 1.5% on average. Its competing phases and elements may have used any of our builds. Put on one zero, their energies agreed within 0.13 meV per atom in nine of ten, but about one magnetic run in fifty ended in another state."}, "notes": ["A learned potential took the relaxation's first steps, and DFT finished it. No distortion of lower symmetry was looked for, except any that an order of spins or orbitals brings, so the crystal may be unstable against one.", "The hull is built from a list of measured and predicted phases of these elements, in the same method. Most of those were relaxed by a learned potential and then loosely by DFT, which in a few left the potential's cell as it was.", "In our tests the cohesive energies of 22 transition metals missed by 0.4 eV per atom on average, and a compound carries its elements' errors in proportion.", "The states at the Fermi level are averaged over about 0.1 eV.", "A label such as Ni1 counts that element's sites, in the structure's order.", "The formation energy is relative to ferromagnetic fcc Ni and fcc Al.", "Our list of phases has no other structure of this formula, so none was compared."], "values": {"formation_energy_eV_per_atom": -0.538, "energy_above_hull_meV_per_atom": 54, "cohesive_energy_eV_per_atom": 4.52, "band_gap_eV": 0.0, "states_at_fermi_level_per_eV_per_atom": 0.25, "unenhanced_sommerfeld_coefficient_mJ_per_K2_per_mol_of_atoms": 0.58, "density_g_per_cm3": 4.92, "volume_Å3_per_atom": 13.04, "magnetic_order": "none", "dimensions_of_bonding": 3, "is_polar": false, "nearest_neighbours_Å": {"Ni–Al": 2.38}, "neighbours": {"Ni1 and Ni2": "8 Al at 2.38 to 2.66 Å and 2 Ni at 2.64 to 2.69 Å", "Ni3": "7 Al at 2.41 to 2.56 Å and 4 Ni at 2.69 to 2.73 Å", "Ni4": "8 Al at 2.38 to 2.53 Å and 3 Ni (1 at 2.65, 1 at 2.70 and 1 at 2.71 Å)", "Al1": "5 Ni at 2.45 to 2.53 Å and 8 Al at 2.67 to 3.07 Å", "Al2": "5 Ni at 2.43 to 2.49 Å and 9 Al at 2.70 to 3.20 Å", "Al3": "5 Ni at 2.42 to 2.66 Å and 8 Al at 2.69 to 3.07 Å", "Al4": "5 Ni at 2.41 to 2.56 Å and 7 Al at 2.73 to 3.01 Å", "Al5": "3 Ni (2 at 2.38 and 1 at 2.46 Å) and 9 Al at 2.69 to 3.20 Å", "Al6": "4 Ni (2 at 2.47 and 2 at 2.50 Å) and 9 Al at 2.56 to 3.13 Å"}, "lowest_mixture_of_other_formulas": [{"formula": "Ni2Al3", "space_group": "P-3m1", "share_of_atoms": 0.789, "formation_energy_eV_per_atom": -0.64, "structure_is_from": "the Materials Project"}, {"formula": "NiAl3", "space_group": "Pnma", "share_of_atoms": 0.21, "formation_energy_eV_per_atom": -0.412, "structure_is_from": "the Materials Project"}], "energy_above_that_mixture_meV_per_atom": 54}, "structure": {"cell": {"a": 4.733, "b": 6.304, "c": 8.616, "alpha": 88.57, "beta": 75.93, "gamma": 83.51}, "sites": [["Ni", "1a", 0, 0, 0], ["Ni", "2i", 0.1076, 0.3603, 0.1136], ["Ni", "2i", 0.2208, 0.5222, 0.5937], ["Ni", "2i", 0.4324, 0.8521, 0.4125], ["Al", "2i", 0.1085, 0.1869, 0.4982], ["Al", "2i", 0.1935, 0.2887, 0.8243], ["Al", "2i", 0.2578, 0.8633, 0.705], ["Al", "2i", 0.3077, 0.5277, 0.3065], ["Al", "2i", 0.3191, 1.0026, 0.1755], ["Al", "2i", 0.345, 0.6712, 0.975]], "relaxed_in": "r²SCAN", "before_relaxation": {"source": "a guess, made by putting other elements into another crystal's structure, and relaxing or resizing it with learned potentials", "space_group": "P-1", "cell": {"a": 4.715, "b": 6.309, "c": 8.631, "alpha": 88.58, "beta": 75.46, "gamma": 83.52}, "sites": [["Ni", "1a", 0, 0, 0], ["Ni", "2i", 0.1091, 0.3565, 0.1147], ["Ni", "2i", 0.2235, 0.5234, 0.5931], ["Ni", "2i", 0.4344, 0.8516, 0.4122], ["Al", "2i", 0.1118, 0.1882, 0.4942], ["Al", "2i", 0.1881, 0.2912, 0.824], ["Al", "2i", 0.2578, 0.8643, 0.7043], ["Al", "2i", 0.3054, 0.531, 0.306], ["Al", "2i", 0.3256, 0.9981, 0.1722], ["Al", "2i", 0.3447, 0.6687, 0.9718]]}}, "notes_on_the_results": {"notes": ["The relaxed crystal is itself among the listed phases, one built by analogy with a form of Fe₇Al₁₂.", "No lower state came from starting with parallel spins.", "Its electrons could fill whole bands, but these overlap the next by at least 1.61 eV."]}, "run_times": {"relaxation_and_ground_state": ["The learned potential PET-OMat, first guess at the structure, which DFT may not use (19 atoms): 7 s on 4 vCPUs (Intel Xeon).", "r²SCAN single point, 5 runs (19 atoms): from 10 s (40 k-points, spin-polarised) to 24 s (384 k-points) on 16 vCPUs (AMD EPYC), summing to 76 s.", "r²SCAN relaxation, 2 runs (19 atoms): 15 s (162 k-points, 5 steps) and 39 s (384 k-points, 4 steps) on 16 vCPUs (AMD EPYC).", "r²SCAN single point with band energies (19 atoms, 216 k-points, bands at 452 k-points): 29 s on 16 vCPUs (AMD EPYC).", "Together these used 43 vCPU-minutes."]}}